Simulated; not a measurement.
{"formula": "Fe3Al2Ge", "space_group": "P6_3/mmc", "property": "orbital make-up of the electronic states", "method": {"name": "r²SCAN, with Löwdin's projections of the states", "program": "our DFT code", "known_error": "In our tests on 61 crystals, our DFT code and VASP agreed within 0.05 eV on a centre and 1 point on a share nine times in ten, but another choice of orbitals often changes a share by 10 to 60% of itself, and typically moves a centre by 0.1 eV, or by 0.3 for an early metal's d and 0.7 for a metal's p."}, "notes": ["Our DFT code projects the states on free atoms' orbitals, made orthogonal by Löwdin's method, and our own script averages over energy, so counts and shares are approximate.", "A shell's centre is the mean energy of the middle 80% of its filled states, over all its element's atoms, and its marks are the means around their 10% and 90% points. Its count includes its share of the bonds, so a formally empty shell has one too.", "Energies are from the Fermi level, and states are counted down to −12 eV, or −17 for Al 3p, Ge 4s and Ge 4p. A shell may have gaps between its marks, so its centre is a mean and needn't be a level. Weight in a distant band can pull a mark far out, and the centre too.", "Densities of states are of both spins, and are converged to about 5%, except beside narrow peaks and in dips. Those at the Fermi level are averaged over about 0.1 eV, so beside a steep edge they take in its tail.", "The rest of the states lies in shells that aren't named, such as most elements' outer s, or in no orbital, as between the atoms. Most metals' empty p shells aren't projected on, so their neighbours' counts and shares take in part of that weight.", "The remaining notes are on the crystal's structure and ground state.", "r²SCAN puts the magnetic metals Cr, Fe and Co too low in energy beside many of their compounds, so one that has been made can seem unstable, most of all where that element is among its competing phases.", "r²SCAN can give a metal moments that are too large, or that the real one lacks, and can choose the wrong order."], "structure": {"cell": {"a": 4.905, "c": 7.535}, "sites": [["Fe", "6h", 0.1727, 0.3454, 0.25], ["Al", "4f", "1/3", "2/3", 0.5646], ["Ge", "2a", 0, 0, 0]], "relaxed_in": "r²SCAN", "starting_structure": "a calculated one from the Alexandria database"}, "values": {"filled_shells": {"Fe 3d": {"electrons_per_atom": 6.9, "centre_eV": -2.45, "lower_mark_eV": -4.6, "upper_mark_eV": -0.7}, "Al 3p": {"electrons_per_atom": 2.3, "centre_eV": -4.05, "lower_mark_eV": -9.2, "upper_mark_eV": -0.9}, "Ge 4s": {"electrons_per_atom": 1.4, "centre_eV": -9.54, "lower_mark_eV": -11.7, "upper_mark_eV": -3.4}, "Ge 4p": {"electrons_per_atom": 3.0, "centre_eV": -4.59, "lower_mark_eV": -7.8, "upper_mark_eV": -1.0}}, "states_at_the_fermi_level_per_eV_per_atom": 0.33, "mean_states_per_eV_per_atom_in_ranges_from_the_fermi_level": {"−1.5 to 0 eV": 0.76, "−0.3 to 0 eV": 0.58, "0 to 0.3 eV": 0.31, "0 to 1.5 eV": 0.42}, "shares_at_the_fermi_level_percent": {"Fe 3d": 74, "Al 3p": 10, "Ge 4p": 8, "the rest": 8}, "states_at_the_fermi_level_per_eV_per_atom_of_its_element": {"Fe 3d": 0.49, "Al 3p": 0.1, "Ge 4s": 0.008, "Ge 4p": 0.15}}, "ground_state": {"method": "r²SCAN", "program": "our DFT code", "energy_above_hull_meV_per_atom": 52, "magnetic_order": "antiferromagnetic"}, "notes_on_the_results": {"notes": ["Within 1.5 eV of the Fermi level the density of states, per eV and atom and averaged over about 0.1 eV, is highest (1.34) at −1.10 eV. It stays above half of that from −1.38 to −0.63 eV. Within 1.5 eV of the Fermi level it is lowest (0.21) at +0.45 eV."]}, "run_times": {"this_property": ["Our DFT code, r²SCAN single point with density of states (12 atoms, 405 k-points, 2,304-point k-mesh for the density of states, spin-polarised): 54 s on 16 vCPUs (AMD EPYC)."]}}